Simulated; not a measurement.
{"formula": "PtAg3", "space_group": "C2/m", "property": "Bader charges", "method": {"name": "r²SCAN, with Bader's analysis of the density", "program": "our DFT code", "known_error": "In our tests on over 100 crystals, our DFT code's and VASP's mean charges of an element differed by 0.01 e in the median, and by about 0.3 e at most, in perchlorates, where our DFT code's match a calculation with all the electrons."}, "notes": ["A Bader charge is not an oxidation state: in a salt it's usually smaller, and in an alloy it also counts how the atoms share the space.", "Our own script averages the atoms' charges, and gives any maximum of the density on a bond between two like atoms of a non-metal or metalloid to those atoms.", "Electrons between the atoms, as in an electride, count as an atom's unless the density has a maximum there.", "The values leave out spin–orbit coupling."], "structure": {"cell": {"a": 9.519, "b": 2.852, "c": 4.972, "beta": 99.87}, "sites": [["Pt", "2a", 0, 0, 0], ["Ag", "2d", 0, 0.5, 0.5], ["Ag", "4i", 0.2531, 0, 0.7534]], "relaxed_in": "r²SCAN", "starting_structure": "a calculated one from the Alexandria database"}, "values": {"mean_charges_e": {"Pt": -0.42, "Ag": 0.14}, "mean_basin_volumes_Å3": {"Pt": 18.9, "Ag": 15.9}}, "ground_state": {"method": "r²SCAN", "program": "our DFT code", "energy_above_hull_meV_per_atom": 19, "magnetic_order": "none"}, "run_times": {"this_property": ["Our DFT code, r²SCAN single point with Bader charges (4 atoms, 3,430 k-points): 20 s on 16 vCPUs (Intel Xeon)."]}}